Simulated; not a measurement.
{"film": "amorphous In–Ga–Zn oxide (In:Ga:Zn = 3:1:1)", "defect": "two H in an oxygen vacancy", "method": "Plane-wave PAW DFT in VASP 6.6.1, with the potentials In_d, Ga_d_GW, Zn, O and H, at 450 eV, in a periodic amorphous cell of about 72 metal atoms, made self-consistent at the one k-point (¼, ¼, ¼). Each run begins with a rough one in PBEsol, which in a charged cell gives a BRMIX warning, as it starts from neutral atoms. Every run is a single point at a structure that r²SCAN relaxed in our DFT code, in a cell that a learned potential had quenched. A defect's structure is a minimum from a search about one site. It needn't be the lowest there, nor its charge the stable one. The cell has one defect for about 100 O, and a uniform background cancels any charge. Its O are matched to the perfect film's by the least movement, which also names any vacant site, and a distance from the defect is from the nearest of that site and its H. r²SCAN and LAK are meta-GGAs, and HSE06 is a screened hybrid. A quadrupole coupling, as NMR sees it, is C_Q = eQV_zz/h, where V_zz is the largest principal value in size of the electric field gradient at the nucleus, with the atoms at rest and no spin. η is that tensor's asymmetry, from 0 to 1, and near 1 the sign of C_Q means little. Q is 2.85783 for ²H, −25.58 for ¹⁷O, 772 for ¹¹⁵In, 107 for ⁷¹Ga and 122 for ⁶⁷Zn, in mb (Pyykkö, Mol. Phys. 116, 1328, 2018), the last good to 8%. The cores are frozen, so their polarisation is left out. The atoms described are any H, any hydroxyl's O, the nearest metal to any H on metal and, where electrons are trapped, the nearby metal or pair of metals whose spheres gain most s electrons in r²SCAN. Beside an H, those must also match the metals that hold the electrons in our DFT code. If that leaves no O or no metal, the most changed one is added, which is that within 4 Å whose 1s level the defect moves most, up or down. In, Ga and Zn count as bonded to O within 2.65, 2.35 and 2.5 Å, and to H within 2.45, 2.2 and 2.25, and H to O within 1.3.", "film's_making": "The film is modelled by 8 cubic, periodic and stoichiometric cells of 168 atoms, with no surface and no hydrogen of their own. A learned potential cooled each from a melt, at 10 K/ps from 1,900 to 700 K, at no pressure. r²SCAN relaxed the cells to zero pressure, though a cube keeps a shear stress of about 1 GPa, and aged them: it put a vacancy (neutral, and +2) or a proton at each O, or a hydride beside each metal atom, relaxed, undid that and relaxed again, and kept any form that was over 0.04 eV lower with no O–O or metal–metal bond. A wider search can still find lower ones. A sputtered or ALD film isn't made so, and its structure may differ.", "known_errors": "Against PySCF's r²SCAN with all electrons in 11 small molecules, the gradients at In, Ga and Zn were on average 10 to 12% too small with the usual potentials, and 2 to 4% with semicore ones, which free the next s and p shells. With either they were about 4% too small at O, and 3% too large at H. In four cells of amorphous InGaZnO₄, semicore potentials raised In's by 10%, Ga's by 9% and Zn's by 4%. No value here is corrected for that. In five defects' cells with the usual potentials, a cutoff of 600 eV or four k-points moved an element's in r²SCAN by under 1% on average. No larger cell was tried, and no second code has repeated a film.", "lab_check": "Against seven measured couplings of Zn, Ga and O in crystalline oxides and hydroxides, r²SCAN's median miss was 20%, which misses our bar of 15%, LAK's 20% and HSE06's 18%. r²SCAN's were 20 to 26% too small at three Ga, 43% at the one Zn, and up to 17% too large at three O. With semicore potentials, which we tried afterwards, its median miss was 18%. We found none at In or H, or in a film.", "series": "Quadrupole couplings: pairs of H in oxygen vacancies in amorphous In–Ga–Zn oxide (In:Ga:Zn = 3:1:1)", "cell": {"name": "cell 7, site 113", "atoms_with_no_defect": "In42 Ga14 Zn14 O98", "side_Å": 12.91, "film's_density_g/cm³": 6.27}, "charge": "0", "hydrogen_is": "two H on metals", "metals_about_the_vacant_site_in_the_perfect_film": "In2Ga", "atoms_within_4_Å_of_the_defect_or_described_below,_by_their_numbers_in_this_cell,_xyz_in_Å": "the vacant site: 2.42 0.06 -0.03; H 167: 0.00 0.00 0.00; H 168: 2.48 0.10 -0.40; Ga 48: 3.39 -0.03 -1.76; Zn 61: -0.17 -1.28 1.16; In 36: 1.20 1.43 0.20; O 121: 0.55 -2.09 -1.09; O 87: 2.03 1.12 2.20; O 109: -0.44 2.39 0.94; O 160: 3.01 1.67 -2.46; Zn 62: -1.76 1.20 1.69; O 117: 5.13 0.00 -1.19; O 135: 3.65 -2.46 -0.56; O 79: -0.47 -0.06 2.78; O 132: 1.49 -2.17 1.62; In 2: 2.94 -1.06 2.63; O 75: 2.88 -1.36 -2.98; O 100: 4.65 0.37 2.04; O 155: 2.58 3.13 0.29; O 141: -1.65 -2.55 0.89; O 101: -3.07 0.07 0.82; O 102: -2.32 -1.73 -1.57; In 6: 3.82 2.31 1.99; Ga 54: -1.11 -3.04 -0.90; Ga 52: 1.01 -1.76 -2.83; In 14: -3.26 0.19 -1.19; O 120: 0.24 -0.31 -3.59; O 154: -2.37 1.85 -2.02; O 107: 0.10 2.89 -2.21; In 38: 1.89 -3.55 -0.09; In 1: -1.32 3.37 -0.69; In 9: 3.98 3.34 -1.53; Ga 49: 0.82 1.03 3.63; In 3: 5.32 -2.40 0.63; In 28: -0.95 1.43 -3.49; O 159: 5.27 2.77 0.42", "about_this_form": ["The film doesn't go back once this defect is undone, so its changes include a lasting rearrangement."], "nuclei": [{"nucleus": "²H of atom 167", "is": "an H on metal", "neighbours_(and_how_many_O_each_metal_has)": "Zn at 1.73 Å (4 O), In at 1.88 Å (3 O); nearest O at 2.42 and 2.61 Å", "C_Q_MHz": {"r²SCAN": 0.051, "LAK": 0.053, "HSE06": 0.053}, "η": {"r²SCAN": 0.42, "LAK": 0.41, "HSE06": 0.43}}, {"nucleus": "²H of atom 168", "is": "an H on metal", "neighbours_(and_how_many_O_each_metal_has)": "Ga at 1.63 Å (3 O), In at 1.94 Å (3 O); nearest O at 2.64 and 2.77 Å", "C_Q_MHz": {"r²SCAN": 0.077, "LAK": 0.08, "HSE06": 0.079}, "η": {"r²SCAN": 0.2, "LAK": 0.2, "HSE06": 0.2}}, {"nucleus": "¹⁷O of atom 87", "is": "the most changed O within 4 Å", "neighbours_(and_how_many_O_each_metal_has)": "Ga at 1.88 Å (4 O), In at 2.16 Å (5 O), In at 2.19 Å (3 O), In at 2.40 Å (6 O)", "from_the_defect_Å": 2.51, "in_the_perfect_film": "Ga at 1.85 Å (5 O), In at 2.09 Å (5 O), In at 2.21 Å (6 O)", "moved_from_there_Å": 0.26, "in_the_perfect_film_in_r²SCAN": {"C_Q_MHz": 4.23, "η": 0.67}, "C_Q_MHz": {"r²SCAN": 2.25, "LAK": 2.19, "HSE06": 2.24}, "η": {"r²SCAN": 0.86, "LAK": 0.77, "HSE06": 0.96}}, {"nucleus": "⁶⁷Zn of atom 61", "is": "the nearest metal to an H on metal", "neighbours": "O at 1.94, 1.97, 2.05 and 2.49 Å; H at 1.73 Å; nearest metal Ga at 2.87 Å", "from_the_defect_Å": 1.73, "in_the_perfect_film": "O at 1.90, 1.92, 1.97 and 2.29 Å; nearest metal In at 2.87 Å", "moved_from_there_Å": 0.89, "in_the_perfect_film_in_r²SCAN": {"C_Q_MHz": 37.8, "η": 0.25}, "C_Q_MHz": {"r²SCAN": 11.1, "LAK": 11.2, "HSE06": 11.4}, "η": {"r²SCAN": 0.4, "LAK": 0.37, "HSE06": 0.35}}, {"nucleus": "⁷¹Ga of atom 48", "is": "the nearest metal to an H on metal", "neighbours": "O at 1.83, 1.88 and 1.88 Å; H at 1.63 Å; nearest metal Ga at 3.14 Å", "from_the_defect_Å": 1.63, "in_the_perfect_film": "O at 1.83, 1.83, 1.90 and 1.99 Å; nearest metal In at 3.04 Å", "moved_from_there_Å": 0.26, "in_the_perfect_film_in_r²SCAN": {"C_Q_MHz": 20.5, "η": 0.34}, "C_Q_MHz": {"r²SCAN": 8.0, "LAK": 8.3, "HSE06": 8.8}, "η": {"r²SCAN": 0.85, "LAK": 0.83, "HSE06": 0.81}}], "other_atoms_within_4_Å": {"columns": "the atom (and its neighbours), its distance from the defect in Å, C_Q in MHz in the perfect film in r²SCAN, the same here in r²SCAN, LAK and HSE06, and η here in r²SCAN", "rows": ["In 36 (3 O and 2 H, was 5 O) 1.85 274 375 370 395 0.23", "O 121 (InGa2Zn, was InGa2) 2.42 3.94 3.97 3.82 4.08 0.59", "O 109 (In2Zn) 2.61 4.69 3.40 3.12 3.59 0.89", "O 160 (InGaZn, was In2GaZn) 2.64 3.18 5.39 5.04 5.56 0.24", "Zn 62 (4 O) 2.72 13.4 18.8 19.1 19.5 0.68", "O 117 (In2Ga) 2.77 5.71 6.01 5.70 6.24 0.02", "O 135 (In3) 2.81 3.04 3.26 3.06 3.46 0.49", "O 79 (InGaZn2) 2.82 -1.81 2.83 2.69 2.98 0.76", "O 132 (In3Zn) 2.93 3.15 -3.67 -3.53 -3.82 0.77", "In 2 (6 O) 2.93 189 154 152 164 0.75", "O 75 (InGa2, was In2Ga2) 2.99 4.79 5.25 5.02 5.42 0.33", "O 100 (In3Zn) 3.06 2.15 2.45 2.18 2.68 0.34", "O 155 (In4) 3.09 -1.79 1.54 1.51 1.58 0.90", "O 141 (InGaZn) 3.17 4.17 4.89 4.68 5.06 0.74", "O 101 (InZn2) 3.18 5.49 5.53 5.17 5.73 0.43", "O 102 (InGa2) 3.29 4.81 4.81 4.44 5.07 0.26", "In 6 (5 O) 3.33 152 -120 -119 -130 0.77", "Ga 54 (5 O) 3.36 -15.0 -17.6 -17.7 -18.1 0.09", "Ga 52 (4 O) 3.40 -16.0 -17.0 -16.9 -17.5 0.56", "In 14 (5 O) 3.48 -230 -208 -205 -222 0.72", "O 120 (InGaZn) 3.61 5.17 5.26 4.89 5.50 0.82", "O 154 (In3, was In4) 3.62 3.98 3.71 3.44 3.92 0.33", "O 107 (In3, was In4) 3.64 3.11 3.42 3.25 3.54 0.12", "In 38 (6 O) 3.65 -157 148 147 155 0.46", "In 1 (6 O) 3.69 286 248 247 261 0.63", "In 9 (6 O) 3.75 124 137 136 143 0.20", "Ga 49 (4 O, was 5 O) 3.86 -28.7 -28.2 -28.3 -29.4 0.50", "In 3 (5 O) 3.86 292 312 311 326 0.48", "In 28 (5 O) 3.90 -252 -259 -256 -273 0.60", "O 159 (In3Ga) 3.95 -1.97 -2.31 -2.22 -2.37 0.45"]}, "run_times": ["r²SCAN ground state, with core levels and field gradients, in VASP, 2 runs (168 to 169 atoms): 625 to 854 s each on 16 vCPUs (AMD EPYC, Intel Xeon).", "LAK ground state, with core levels and field gradients, in VASP (169 atoms): 827 s on 16 vCPUs (AMD EPYC).", "HSE06 ground state, with core levels and field gradients, in VASP (169 atoms): 3,944 s on 16 vCPUs (AMD EPYC)."]}